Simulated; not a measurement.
{"formula": "Bi3GaSe6", "space_group": "Cmc2_1", "property": "electric field gradients and quadrupole couplings", "method": {"name": "r²SCAN+rVV10", "program": "dft", "known_error": "In our tests on 74 crystals, 83 quadrupole couplings of various elements lay typically 10% from the measured ones, and within 25% four times in five, though small ones can be far off."}, "notes": ["The gradients are for atoms at rest. Vzz is the tensor's principal value of largest size. A coupling is the size of eQVzz/h, for the isotope's tabulated quadrupole moment Q (Stone, IAEA, INDC(NDS)-0833, 2021, and for Bi arXiv:2503.19488). A site's number counts its element's sites in the structure's order. The gradients are calculated with harder PAW data than usual, which can change the gradients at elements other than Bi by about a tenth.", "Spin–orbit coupling is left out, which can move the gradients at and beside Bi. In our tests it moved some heavy elements' by next to nothing, and Bi's in Bi₂Se₃ by over half.", "The remaining notes are on the crystal's structure and ground state.", "Without spin–orbit coupling, the gap in r²SCAN+rVV10 of a compound of Pb, Bi or Po can be far wider than the real one, as it is in PbTe and Bi₂Te₃.", "With spin–orbit coupling a gap in r²SCAN+rVV10 is usually too narrow, so it needn't be nearer the real one than the gap without."], "caution": "Some of these results are doubtful; see the notes after them.", "structure": {"cell": {"a": 11.461, "b": 14.16, "c": 6.835}, "sites": [["Bi", "4a", 0, 0.0991, 0], ["Bi", "8b", 0.1847, 0.3983, 0.0985], ["Ga", "4a", 0, 0.3018, 0.6355], ["Se", "4a", 0, 0.279, 0.2915], ["Se", "4a", 0, 0.457, 0.7812], ["Se", "8b", 0.1624, 0.0324, 0.3011], ["Se", "8b", 0.1654, 0.2338, 0.8074]], "relaxed_in": "r²SCAN+rVV10", "starting_structure": "a calculated one from the Alexandria database"}, "values": {"sites": {"Bi1": {"Vzz_1e21_V_per_m2": 6.09, "asymmetry": 0.41, "Vzz_axis": "at 65° to its shortest bond (to Se)", "isotope": "209Bi", "quadrupole_coupling_size_MHz": 62.2, "highest_NQR_line_MHz": 10.2}, "Bi2": {"Vzz_1e21_V_per_m2": -13.0, "asymmetry": 0.9, "Vzz_axis": "towards a neighbouring Se", "isotope": "209Bi", "quadrupole_coupling_size_MHz": 133, "highest_NQR_line_MHz": 20.6}, "Ga": {"Vzz_1e21_V_per_m2": -3.2, "asymmetry": 0.07, "isotope": "69Ga", "quadrupole_coupling_size_MHz": 13.2, "highest_NQR_line_MHz": 6.62}, "Se1": {"Vzz_1e21_V_per_m2": 17.6, "asymmetry": 0.06}, "Se2": {"Vzz_1e21_V_per_m2": 7.9, "asymmetry": 0.35}, "Se3": {"Vzz_1e21_V_per_m2": 6.73, "asymmetry": 0.72}, "Se4": {"Vzz_1e21_V_per_m2": -10.4, "asymmetry": 0.66}}}, "ground_state": {"method": "r²SCAN+rVV10", "program": "dft", "energy_above_hull_meV_per_atom": 62, "magnetic_order": "none"}, "notes_on_the_results": {"notes": ["By Löwdin's projections, Bi1's p orbital along the axis of Vzz holds 0.74 electrons, and the two across it 0.75 each on average; Bi2's p orbital along the axis of Vzz holds 0.77 electrons, and the two across it 0.74 each on average. These counts move charge from anions to cations, so they compare only between sites with like neighbours, and to about 0.03 electron. In our tests an imbalance of under 0.2 electron followed the gradient poorly.", "Where the asymmetry is near 1, Vzz's sign and axis say little.", "The remaining notes are on the crystal's structure and ground state.", "The ground state's band edges weren't searched for again with spin–orbit coupling, so its gap with that may be too wide."]}, "run_times": {"this_property": ["r²SCAN+rVV10 single point with electric field gradients (20 atoms, 80 k-points, 800 eV cutoff): 1.7 min on 16 vCPUs (AMD EPYC).", "r²SCAN+rVV10 single point (20 atoms, 80 k-points): 44 s on 16 vCPUs (AMD EPYC).", "Together these used 38 vCPU-minutes."]}}